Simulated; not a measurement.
{"formula": "Mg2Pt3O8", "space_group": "C2/m", "property": "point defect", "of": {"defect": "Dy on Pt's site", "site": ["Pt", "4h", 0, 0.2516, 0.5]}, "method": {"name": "DD-RSH-CAM supercell at one k-point, with the atoms held where r²SCAN left them after a search in PBEsol, and corrected for its size, with the 4f electrons of Dy held in the core, as many as Dy³⁺ has", "program": "VASP 6.6.1, with our DFT code for the band gap and the permittivities, and pydefect 0.10.1 for the correction", "known_error": "This sort of defect wasn't checked systematically, but donors' levels deeper than 0.1 eV were 0.4 eV from measured ones on average, and anion vacancies' 0.2 eV; any level at which the 4f shell of Dy gains or loses an electron is missing, and so is any charge that needs one."}, "notes": ["Charges from +1 to −1 were calculated, in a supercell of 78 atoms whose images lie 9.6 Å apart. There, at one mean-value k-point, away from Γ, VASP relaxed nine defect structures with PBEsol, and then, with r²SCAN, the best at each charge that the defect held. A relaxation stops, often at its first step in the second functional, once it is predicted to gain under 4 meV more in the first or 8 meV in the second, and that gain is counted. One that runs out of steps may have up to 50 meV left. The size correction (after Kumagai and Oba) uses a static permittivity of 7.3 to 10.3 by axis. Of two sites it is on the one that is lowest at a charge of −1, by 0.29 eV in PBEsol. Its other charges were started only there, and on another site its levels may differ.", "The 4f electrons of Dy are held in the core, so any band edge, level or trapping that they would bring is left out.", "Only the nearest neighbours are listed, so longer bonds may be left out.", "The remaining notes are on the crystal's structure and ground state.", "In our tests on compounds of Rh, Ir, Pd, Pt or Au with oxygen or a halogen, the gap in r²SCAN was typically 30 to 50% narrower than HSE06's, which may itself be too wide."], "values": {"host_band_gap_eV": 4.13, "stable_charges": [0, -1], "further_charges_may_be_stable": true, "transition_levels": [{"charges": "0/-1", "above_valence_band_eV": 0.95, "below_conduction_band_eV": 3.18}]}, "structure": {"cell": {"a": 9.634, "b": 6.03, "c": 5.297, "beta": 100.75}, "sites": [["Mg", "4i", 0.2976, 0, 0.9202], ["Pt", "2a", 0, 0, 0], ["Pt", "4h", 0, 0.2516, 0.5], ["O", "4i", 0.1046, 0, 0.3645], ["O", "4i", 0.3961, 0, 0.6274], ["O", "8j", 0.1224, 0.2276, 0.8574]], "relaxed_in": "r²SCAN", "starting_structure": "a calculated one from the Alexandria database"}, "ground_state": {"method": "r²SCAN", "program": "our DFT code", "energy_above_hull_meV_per_atom": 35, "magnetic_order": "none"}, "notes_on_the_results": {"notes": ["VASP then ran DD-RSH-CAM on three of the defect's structures and on the perfect cell, with the atoms held. Those are the states that were stable in r²SCAN or might become so, and the hybrid hasn't tested any other charge. The valence-band top is the perfect cell's highest level, moved by r²SCAN's step from its k-point to the true top, and the gap of 4.1 eV is DD-RSH-CAM's by our DFT code. These values leave out spin–orbit coupling, which widens the ground state's gap by 0.04 eV. DD-RSH-CAM's share of exact exchange falls from 100% at short range to 18% at long range, which is the inverse of the crystal's electronic permittivity, and is half way between at 0.3 Å. Where a band edge is made of d levels whose shell isn't full, DD-RSH-CAM's gap can be far too wide: by 1 to 3 eV in the monoxides from MnO to NiO (Liu et al., 2020, J. Phys.: Condens. Matter 32, 015502). In our tests it is 0.7 eV too wide in TiO₂, whose shell is empty, and in LiCoO₂, whose cobalt has no moment, it is 6.5 eV where HSE06 gives 4.2.", "As the Fermi level rises through the gap, the defect's charge goes from 0 to −1. (0/−1) lies 0.95 eV above the valence-band top and 3.18 eV below the conduction-band bottom. No positive state was found to be stable in the gap (but no starting structure put a second hole into the first one's distortion).", "Counting from the valence-band top, the study from r²SCAN's energies, in HSE06's gap of 3.0 eV, has (0/−1) at 0.57 eV. That puts (0/−1) 2.47 eV below HSE06's conduction-band bottom. That study's energy at a charge of 0 isn't plain r²SCAN's, whose self-interaction tends to spread a carrier. The trapped hole's energy is taken from its orbital, as calculated in the same structure without that carrier.", "At a charge of −1, it has 6 O at 2.15 to 2.30 Å, where Pt had 6 O at 1.99 to 2.04 Å. At a charge of 0, with one unpaired electron and 58% of the atoms' spin on one O and one Pt, it has 6 O at 2.12 to 2.31 Å, where Pt had 6 O at 1.99 to 2.04 Å.", "With self-interaction taken out, the study in r²SCAN traps a hole 0.57 eV from the valence-band top, at a charge of 0. Methods can differ by half an eV or more on such a carrier, even on one structure.", "The remaining notes are on the crystal's structure and ground state.", "Another structure of this formula, one built by analogy with a form of Ca₂Pt₃O₈, in space group R-3m, lies 8 meV per atom below the crystal."]}, "run_times": {"this_property": ["Our DFT code, r²SCAN DFPT permittivity and Born charges with their ground state (13 atoms, 5×5×5 k-mesh, further k-points of its own for the field's response): 16 s on 16 vCPUs (AMD EPYC).", "Our DFT code, RPA@r²SCAN dielectric matrix at one q-point with its ground state (13 atoms, 4 k-points, 631 empty bands, 150 eV screening cutoff): 9 s on 16 vCPUs (Intel Xeon).", "Our DFT code, DD-RSH-CAM single point (13 atoms, 75 k-points): 56 s on 16 vCPUs (Intel Xeon).", "Our DFT code, DD-RSH-CAM's screened stand-in single point with band energies (13 atoms, 75 k-points, bands at 6 k-points): 2.2 min on 16 vCPUs (Intel Xeon).", "Our DFT code, r²SCAN single point (13 atoms, 72 k-points): 11 s on 4 vCPUs (Intel Xeon).", "Our DFT code, HSE06 single point with band energies (13 atoms, 75 k-points, bands at 6 k-points): 98 s on 16 vCPUs (Intel Xeon).", "Our DFT code, r²SCAN single point with band energies (13 atoms, 135 k-points, bands at 4 k-points): 14 s on 4 vCPUs (Intel Xeon).", "Our DFT code, r²SCAN DFPT Γ-point phonons, permittivity and Born charges with their ground state (13 atoms, 5×5×5 k-mesh, further k-points of its own for the field's response): 51 s on 16 vCPUs (AMD EPYC).", "pydefect, finite-size charge corrections, 16 runs: 1 to 3 s each on 4 vCPUs, summing to 33 s.", "Its runs, timed or not, include those on the perfect crystal, and the semilocal search for the defect's structures."]}}